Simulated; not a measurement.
{"formula": "NiSc7Br12", "space_group": "R-3", "property": "a calculation that gave no result", "of": {"calculation": "magnetocrystalline anisotropy", "settings": {"functional": "r2SCAN", "self-consistent": false}}, "method": {"name": "magnetocrystalline anisotropy, for the crystal as relaxed in r²SCAN+rVV10", "program": "dft"}, "notes": ["The remaining notes are on the crystal's structure and ground state.", "Without a U, the gap in r²SCAN+rVV10 of a compound with moments on an open d shell can be several times too narrow.", "r²SCAN+rVV10 can choose the wrong magnetic order, or give one to a crystal that really has none."], "caution": "The crystal's structure or ground state is in some doubt; see the notes after the results.", "structure": {"cell": {"a": 13.79, "c": 9.422}, "sites": [["Ni", "3a", 0, 0, 0], ["Sc", "3b", 0, 0, 0.5], ["Sc", "18f", 0.0451, 0.1616, 0.8521], ["Br", "18f", 0.0213, 0.5861, 0.6607], ["Br", "18f", 0.0518, 0.1815, 0.3364]], "relaxed_in": "r²SCAN+rVV10", "starting_structure": "a calculated one from the Materials Project"}, "ground_state": {"method": "r²SCAN+rVV10", "program": "dft", "energy_above_hull_meV_per_atom": 0, "magnetic_order": "ferromagnetic", "kind_of_order_is_decided_in_this_method": false}, "notes_on_the_results": {"notes": ["The anisotropy is not settled, since the spins' response to spin–orbit coupling could not be solved in second variation. Self-consistent runs, which don't need that response, weren't made.", "The remaining notes are on the crystal's structure and ground state.", "The magnetic order is undecided, since the lowest states are too close to rank with confidence. The spins lie 8.6 Å or more apart and hardly couple, so they would be paramagnetic at all but the lowest temperatures."]}, "run_times": {"this_calculation": ["r²SCAN single point with force-theorem magnetic anisotropy, stopped by an error (20 atoms, 28 k-points, spin-polarised): 44 s on 16 vCPUs (AMD EPYC).", "r²SCAN single point (20 atoms, 28 k-points, spin-polarised): 63 s on 4 vCPUs (AMD EPYC).", "pymatgen, Ewald sums of magnetic dipoles: 2 s on 4 vCPUs (AMD EPYC).", "Together these used 16 vCPU-minutes."]}}